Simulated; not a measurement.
{"formula": "AgCuAl2Te4", "space_group": "I-4", "property": "point defect", "of": {"defect": "Cu vacancy"}, "method": {"name": "r²SCAN+rVV10 supercell at one k-point, searched from several starting structures in PBEsol, corrected for its size, and set against HSE06's band edges", "program": "VASP 6.6.1, with our DFT code for the band edges and the permittivity, and pydefect 0.10.1 for the correction", "known_error": "This sort of defect wasn't checked systematically, but donors' levels deeper than 0.1 eV were 0.4 eV from measured ones on average, and anion vacancies' 0.6 eV; formation energies were 0.5 eV off for Schottky and Frenkel pairs, nearly all in halides, and a like calculation of neutral oxygen vacancies was 0.8 eV off."}, "notes": ["Charges from +1 to −1 were calculated, in a supercell of 48 atoms whose images lie 11.5 Å apart. There, at one mean-value k-point, away from Γ, VASP relaxed six defect structures with PBEsol, and then, with r²SCAN+rVV10, the best at each charge that the defect held. A relaxation stops, often at its first step in the second functional, once it is predicted to gain under 4 meV more in the first or 8 meV in the second, and that gain is counted. One that runs out of steps may have up to 50 meV left. The size correction (after Kumagai and Oba) uses a static permittivity of 9.7 to 9.9 by axis.", "The remaining notes are on the crystal's structure and ground state.", "r²SCAN+rVV10 puts Cu's and Ag's filled d levels too high, so such a compound's gap is typically 0.6 to 1.1 eV too narrow, and can close.", "With spin–orbit coupling a gap in r²SCAN+rVV10 is usually too narrow, so it needn't be nearer the real one than the gap without."], "structure": {"cell": {"a": 6.16, "c": 12.05}, "sites": [["Ag", "2a", 0, 0, 0], ["Cu", "2c", 0, 0.5, 0.25], ["Al", "2b", 0, 0, 0.5], ["Al", "2d", 0, 0.5, 0.75], ["Te", "8g", 0.2372, 0.2445, 0.3692]], "relaxed_in": "r²SCAN+rVV10", "starting_structure": "a calculated one from the Open Quantum Materials Database"}, "values": {"host_band_gap_eV": 2.12, "stable_charges": [0, -1], "transition_levels": [{"charges": "0/-1", "above_valence_band_eV": 0.08, "below_conduction_band_eV": 2.04, "kind": "shallow acceptor"}], "formation_energy_with_fermi_level_at_valence_band_top_eV": {"0": 0.5, "-1": 0.57}, "formation_energy_with_fermi_level_in_mid_gap_eV": -0.49, "growth_for_these_energies": {"favours_the_defect": "most", "chemical_potentials_from_elements_at_0_K_eV": {"Cu": -0.26}, "in_equilibrium_with": ["the phases into which the crystal would decompose, in its place", "solid AgAlTe₂ from the Materials Project", "solid Al₂Te₅ from the Materials Project", "solid CuAl₅Te₈ (structure by analogy)"]}, "opposite_growth": {"chemical_potentials_from_elements_at_0_K_eV": {"Cu": 0.0}, "in_equilibrium_with": ["the phases into which the crystal would decompose, in its place", "elemental Cu"], "adds_to_formation_energy_eV": 0.26}}, "ground_state": {"method": "r²SCAN+rVV10", "program": "our DFT code", "energy_above_hull_meV_per_atom": 7, "magnetic_order": "none"}, "notes_on_the_results": {"notes": ["Aligned by the mean electrostatic potential, HSE06's valence-band top lies 0.43 eV below r²SCAN+rVV10's, and its conduction-band bottom 0.10 eV above r²SCAN+rVV10's, whose gap is 1.60 eV with the supercell's settings. These values leave out spin–orbit coupling, which narrows the ground state's gap by 0.14 eV. Unless it is said below, a deep level stays put while those edges move, so its depth changes by that edge's shift.", "The level (0/−1) is shallow: no deeper state of its hole was found by a search that began in PBEsol, and a hydrogen-like model with a calculated band mass of 0.55 free-electron masses binds it by roughly 0.078 eV.", "At a charge of −1, its 4 nearest Te (at first 2.58 Å away) move about 0.1 Å inwards.", "These energies put the crystal 7 meV per atom above its competing phases of other formulas, which is within the functional's error, so it is taken as level with them, which narrows the chemical potentials' range or fixes them.", "With the Fermi level less than 1.55 eV below the conduction-band bottom its energy is below zero, so it would form until it had pushed the Fermi level back."]}, "run_times": {"this_property": ["Our DFT code, r²SCAN single point, 2 runs (8 atoms): 10 s (36 k-points) and 19 s (200 k-points) on 4 vCPUs (AMD EPYC).", "Our DFT code, r²SCAN single point with band energies, 3 runs (8 atoms): from 14 s (36 k-points, bands at 18 k-points) to 20 s (36 k-points, bands at 62 k-points) on 4 vCPUs (AMD EPYC), summing to 48 s.", "Our DFT code, HSE06 single point with band energies (8 atoms, 4×4×4 k-mesh, bands at 2 k-points): 80 s on 16 vCPUs (AMD EPYC).", "Our DFT code, r²SCAN DFPT Γ-point phonons, permittivity and Born charges with their ground state (8 atoms, 75 k-points, 6×6×6 k-mesh for the density and further k-points of its own for the field's response): 62 s on 16 vCPUs (AMD EPYC).", "pydefect, finite-size charge corrections, 5 runs: 2 s each on 4 vCPUs (AMD EPYC), summing to 10 s.", "Its runs, timed or not, include those on the perfect crystal, and any on an element, but not those behind its hull of competing phases."]}}